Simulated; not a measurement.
{"formula": "LaYZn2As2O2", "space_group": "P4mm", "property": "Pockels effect", "method": {"name": "r²SCAN perturbation theory for χ⁽²⁾, the Raman tensors, the Born charges and the vibrations at Γ, in a clamped cell at 0 K and at low optical frequency", "program": "The DFT code, with our own scripts for combining those by Veithen, Gonze and Ghosez's formula", "known_error": "In our tests on three crystals whose gaps in r²SCAN are under 1.5 eV, CdSe's r was 0.9 times the measured one, GaAs's 1.4 times, and CuCl's had the wrong sign."}, "notes": ["r is in Voigt's notation, with x, y and z along a, b and c. Symmetry gives the entries that aren't listed, and all change sign in the inverted crystal.", "Each largest value is over all polarisations of the light and directions of the field. The field's sense, which isn't given, is the one that makes r positive, and its parts' signs follow that.", "A field E changes the refractive index n by −n³rE/2.", "r²SCAN can make the gap of an oxide of Zn far too narrow and the electrons' response too large, as in our tests it made ZnO's d₃₃ three times what Zu et al. (arXiv:2304.14532) measured.", "The remaining notes are on the crystal's structure and ground state.", "The gap in r²SCAN is typically 20 to 30% too narrow, by our tests."], "structure": {"cell": {"a": 4.014, "c": 9.005}, "sites": [["La", "1a", 0, 0, 0], ["Y", "1b", 0.5, 0.5, 0.2555], ["Zn", "2c", 0.5, 0, 0.6294], ["As", "1a", 0, 0, 0.456], ["As", "1b", 0.5, 0.5, 0.8042], ["O", "2c", 0.5, 0, 0.1415]], "relaxed_in": "r²SCAN", "starting_structure": "a calculated one from the Open Quantum Materials Database"}, "values": {"largest_r_pm_per_V": 1.7, "largest_n3r_pm_per_V": 33.2, "largest_n3r_over_the_permittivity_along_the_field_pm_per_V": 1.74, "of_the_largest_r": {"light_polarised": "along c", "field": "along c", "electrons_part_pm_per_V": 0.3, "ions_part_pm_per_V": 1.4, "clamped_permittivity_along_the_field": 19.1, "vibrations_that_give_most": [{"frequency_cm-1": 93, "part_pm_per_V": 1.41, "kinetic_energy": "31% on As, 30% on La, 20% on Y and 17% on Zn"}, {"frequency_cm-1": 222, "part_pm_per_V": 0.35, "kinetic_energy": "56% on Zn and 37% on As"}, {"frequency_cm-1": 439, "part_pm_per_V": -0.29, "kinetic_energy": "88% on O"}]}, "r_pm_per_V": {"r33": -1.7, "r13": 0.75, "r51": -0.1}, "electrons_parts_pm_per_V": {"r33": -0.3, "r13": 0.13, "r51": 0.17}, "ions_parts_pm_per_V": {"r33": -1.4, "r13": 0.62, "r51": -0.27}, "refractive_indices_for_light_polarised": {"across c": 3.124, "along c": 2.689}}, "ground_state": {"method": "r²SCAN", "program": "dft", "energy_above_hull_meV_per_atom": 10, "magnetic_order": "none"}, "notes_on_the_results": {"notes": ["The electrons' response keeps r²SCAN's own gap, which is about 1.1 eV on its k-mesh, though a mesh can miss the band edges. The cell is clamped, as above its acoustic resonances, so the part that a piezoelectric strain adds is left out.", "The product n³r is largest for about the same light and field as r.", "The ratio of n³r to the clamped permittivity along the field is largest for about the same light and field as r."]}, "run_times": {"this_property": ["r²SCAN DFPT Raman tensors and χ⁽²⁾ with their ground state (8 atoms, 108 k-points, 1,014-point k-mesh for the density and further k-points of its own for the field's response): 12 min on 16 vCPUs (Intel Xeon).", "r²SCAN DFPT Γ-point phonons, permittivity and Born charges with their ground state (8 atoms, 144 k-points, 486-point k-mesh for the density and further k-points of its own for the field's response): 90 s on 16 vCPUs (Intel Xeon).", "Together these used 3.6 vCPU-hours."]}}